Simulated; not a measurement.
{"film": "amorphous In–Si oxide (In:Si = 5:1)", "defect": "an oxygen vacancy", "series": "Oxygen vacancies in amorphous In–Si oxide (In:Si = 5:1), from site to site", "method": "Plane-wave PAW DFT in our DFT code, at the one k-point (¼, ¼, ¼) and at the film's own fixed lattice. r²SCAN found the structures, with the middle of a smooth cutoff at 330 eV in the searches and then at 540 eV. HSE06, DD-PBE0 and HISS are single points at those structures, at 510 eV. DD-PBE0 has 1/ε∞ = 0.274 of exact exchange, by the film's calculated ε∞, and HISS is a double range-separated hybrid. An even number of electrons was relaxed without spin, and then tested for a lower magnetic state in r²SCAN, but in the hybrids only at saddles with a narrow gap. \"HSE06, relaxed\" is no single point, but has each structure converged again in HSE06. At each charge DFT relaxed starting structures about the site, and for a full shell that stayed there a learned potential proposed more. The lowest form at the site was taken, which needn't be the lowest in the cell. Where hops were searched, it then settled, step by step, into any lower minimum that it reaches with its electrons kept, either over less than 0.2 eV or, if that minimum is no hop away, by a way no higher than its lowest hop. Values are for the settled form unless they say otherwise. A vacancy lies at that O site of the perfect film which is left over when all O are matched to those by the least movement, so it can move while trapped electrons stay on some of the same metals. An ionised one often settles at another site, and its main level then includes that move. Annealing, which wasn't done, would let an ionised one find lower sites and the glass close up further about it, and so raise its levels. Where no other start held two electrons, some moved metals or an O by 1 to 3 Å to make room for them, and how fast such a form arises is unknown. A formation energy has the Fermi level at the conduction edge, counts O from ½O₂ and H from ½H₂ at rest, and has Kumagai and Oba's correction for a charge's images. A level (q/q′) is the Fermi level at which those charges tie. Levels are counted from the same method's conduction edge in the perfect cell, with its atoms at rest, so a negative one is in the gap and a positive one in the band. That edge is at Γ, from a 2×2×2 mesh. Electrons that spread over more than a quarter of the atoms are the band's, and give no value. Atoms' shares and charges, lengths and harmonic wavenumbers are r²SCAN's. A free energy adds the ideal gas and three modes for each atom that comes or goes, and no other change in the film's vibrations or edges. To see whether the glass itself had relaxed, each full shell's form was undone, with any missing O put back in the best of up to 25 holes. A form one hop away wasn't, and may include such a gain. It's the end of one of the lowest few hops, and others may end lower. A metal counts as bonded to O and to H within 2.65 and 2.45 Å for In and 2.15 and 1.95 Å for Si. A bond to O is broken or made if it passes that by 0.15 Å on both sides. Coordinates are in Å from the O, the vacant site, the H or the middle of two H.", "film's_making": "The film is modelled by 6 cubic and periodic cells of 155 atoms, with no surface and no hydrogen of their own. They're fully oxidised (In at +3, Si at +4), so no cation dopes them, and they have no carriers. A learned potential cooled each from a melt, at 30 K/ps from 1,900 to 700 K, at no pressure. Its cations began mixed at random, and cells so small can't show whether they would separate. r²SCAN relaxed the cells to zero pressure, though a cube keeps a shear stress, mostly of 1 to 2 GPa, and aged them: it put a vacancy (neutral, and +2) or a proton at each O, or a hydride beside each metal atom, relaxed, undid that and relaxed again, and kept forms that were over 0.04 eV lower with no O–O or metal–metal bond. A wider search can still find lower ones. A sputtered or ALD film isn't made so, and its structure may differ.", "known_errors": "A random sample of defects was repeated, across some tens of amorphous oxides of In or Sn with various other cations. At the same structures, 34 r²SCAN levels differed in VASP by 0.03 eV, and 70 formation energies by 0.05 (root mean squares; 2 and 4% of the gap). From each method's conduction edge, 136 levels lay on average 0.53 eV higher in r²SCAN than in the RPA with G₀W₀'s edge, and 0.38 higher in HSE06 (20 and 14% of G₀W₀'s gap). DD-PBE0's and HISS's differed from the RPA's by 2 and 4% of it (root mean squares), though their gaps are 19 and 23% wider. None of those was a one-electron level, or that of a hydroxyl's own search. The following tests are of the same methods in amorphous In–Ga–Zn oxides, and not in this film. At 34 sites r²SCAN's search was repeated with twice the effort and another seed. Of their 60 forms, 49 kept their energy within 0.05 eV. Seven came out lower, by up to 0.4 eV (about 30% of r²SCAN's gap), and four higher, by up to 0.75. Forms in five compositions were relaxed again in cells eight times as large, in r²SCAN at the lower cutoff and with no new search. Some bare vacancies then gave their electrons to the band, and fell by 0.4 to 1.5 eV (30% of r²SCAN's gap or more), so the small cell can hold forms that a film wouldn't. They were all three neutral ones whose filled level lay within 0.3 eV of the conduction edge, three of 13 from there to 0.7, and seven of nine at +1 within 0.6, but none of 13 deeper forms. With electrons kept at the defect, 39 levels moved by 0.05 eV (root mean square; 4% of that gap), and 81 formation energies by 0.06, but 20 others, in which more than five atoms move over 0.5 Å, by 0.18 (15%). Where the ionised vacancy barely stays at its site, how far it settles depends on the search. ", "lab_check": "Nothing that this method gives for defects in this film has been checked against measurements. Against six measured amorphous oxides with Sn or Mg, HSE06's gaps were on average 31% too narrow, and HISS's and DD-PBE0's 12 and 15% off (root mean squares). What follows is of the same method in oxides of In, Ga and Zn alone. We found no measured thermodynamic level or formation energy of this defect in an amorphous film, so those and their trends with composition are unchecked. In crystalline ZnO, each method makes the vacancy deep, with no stable +1 charge, as is observed. Its filled level's depth there was 32% (1.0 eV) less than its absorption peak's energy in HSE06, which misses our bar of 0.8 eV, and 9 to 11% less in DD-PBE0 and HISS. With no bar set, 53 neutral vacancies' filled levels in amorphous InGaZnO₄ were compared with the mean optical depths of states in two sorts of transistor, which were put down to vacancies only by comparison with DFT. On average HSE06's were 17 and 31% too shallow, DD-PBE0's 36 and 13% too deep, and HISS's within 15%. HSE06's gap of amorphous InGaZnO₄ is 21% under measured ones, and DD-PBE0's and HISS's are 8 to 9% over.", "cell": {"atoms": "In50 Si10 O95", "side_Å": 12.66, "film's_density_g/cm³": 6.14}, "site": "cell 4, site 80 (In2Si), an O that was chosen at random, apart from its cell's others", "that_O_in_the_perfect_film": {"its_metals_(and_how_many_O_each_has)": "Si at 1.64 Å (4 O), In at 2.18 Å (5 O), In at 2.50 Å (5 O)", "Bader_charge_e": -1.53, "electron's_potential_energy_over_the_mean_at_O_eV": 0.05, "atoms_within_3.5_Å_xyz": "O 0.00 0.00 0.00; Si 1.23 -0.70 -0.83; In -1.24 1.59 -0.84; In 1.34 -0.44 2.06; O 2.49 -0.51 0.23; O 0.92 -2.30 -0.90; O 1.49 -0.18 -2.34; O -2.04 1.61 1.04; O -1.52 -2.23 1.28; In -2.66 -0.55 1.29; O -1.60 0.53 -2.64; O 0.27 2.45 -2.08; O -3.06 -0.62 -0.86; O 2.35 2.20 0.39; O -1.34 -2.07 -2.22; O 0.91 1.49 2.83; In -0.92 -3.19 -0.46; Si -2.41 -0.86 -2.34"}, "cell's_gap_eV": {"r²SCAN": 1.21, "HSE06": 2.25, "DD-PBE0": 3.18, "HISS": 3.22, "HSE06, relaxed": 2.38}, "calculated_static_permittivity_in_the_correction": 13.7, "charges": [{"charge": "+2", "starting_structures": "29, of which 6 went to another place or bonding", "film's_change": {"furthest_move": "O by 1.35 Å", "move_over_0.5_Å": "5 O, 2 Si and 1 In", "bonds_broken": "4 In–O", "bonds_made": "4 In–O and 1 Si–O"}, "atoms_within_3.5_Å_xyz": "O 1.29 -0.16 0.25; Si 1.73 -0.91 -1.09; In -1.31 1.68 -0.91; O -1.86 1.37 1.00; In 1.23 -0.57 2.27; O -1.23 -2.09 1.20; O 1.10 -2.41 -1.08; O 1.42 -0.18 -2.49; In -2.71 -0.70 1.24; O -1.61 0.53 -2.64; O 0.26 2.43 -2.10; O -1.31 -2.04 -2.22; O -3.11 -0.60 -0.93; O 1.00 1.48 2.83; In -0.79 -3.21 -0.52; O 2.57 2.25 0.35; Si -2.41 -0.87 -2.37", "formation_energy_eV": {"r²SCAN": 3.59, "HSE06": 3.71, "DD-PBE0": 4.56, "HISS": 4.9, "HSE06, relaxed": 3.86}, "of_which_the_images'_correction_in_r²SCAN_eV": 0.36, "a_lower_form_one_hop_away": {"hop": "the vacancy moves", "barrier_in_r²SCAN_eV": 1.17, "formation_energy_eV": {"r²SCAN": 2.25, "HSE06": 2.41, "DD-PBE0": 3.24, "HISS": 3.51, "HSE06, relaxed": 2.52}}}, {"charge": "+1", "starting_structures": "5, of which 4 gave electrons to the conduction band", "trapped_electrons": {"of_the_highest_filled_level": "Si with 3 O has 30% (and gains 0.59 e), In with 4 O has 9% (and gains 0.17 e)", "closest_of_those_metals": "Si–In at 3.47 Å, against 3.37 in the perfect film"}, "film's_change": {"furthest_move": "O by 0.37 Å"}, "trapped_electrons'_Kohn–Sham_level_eV": {"r²SCAN": -0.47, "HSE06": -0.92, "DD-PBE0": -1.75, "HISS": -1.49, "HSE06, relaxed": -1.09}, "formation_energy_eV": {"r²SCAN": 4.9, "HSE06": 4.93, "DD-PBE0": 5.38, "HISS": 5.71, "HSE06, relaxed": 4.97}, "of_which_the_images'_correction_in_r²SCAN_eV": 0.1}, {"charge": "0", "starting_structures": "34, of which 9 gave electrons to the conduction band", "trapped_electrons": {"of_the_highest_filled_level": "Si with 3 O has 21% (and gains 0.85 e), In with 3 O has 18% (and gains 0.53 e)", "closest_of_those_metals": "Si–In at 2.71 Å, against 3.37 in the perfect film"}, "film's_change": {"furthest_move": "In by 0.50 Å"}, "atoms_within_3.5_Å_xyz": "Si 1.11 -0.58 -0.89; In -0.88 1.25 -0.73; O 2.25 -0.36 0.29; O 0.84 -2.19 -0.89; O -1.98 1.43 1.04; In 1.39 -0.58 2.22; O -1.33 -2.08 1.26; O 1.53 -0.15 -2.40; In -2.78 -0.66 1.27; O -1.62 0.53 -2.68; O 0.93 1.42 2.76; O 0.29 2.45 -2.14; O 2.32 2.30 0.35; O -3.12 -0.65 -0.90; O -1.39 -2.07 -2.24; In -0.95 -3.19 -0.47", "trapped_electrons'_Kohn–Sham_level_eV": {"r²SCAN": -0.81, "HSE06": -1.42, "DD-PBE0": -2.27, "HISS": -2.02, "HSE06, relaxed": -1.65}, "formation_energy_eV": {"r²SCAN": 4.88, "HSE06": 4.58, "DD-PBE0": 4.63, "HISS": 5.02, "HSE06, relaxed": 4.59}}], "level_(+2/0)_from_the_conduction_edge_eV": {"r²SCAN": 0.64, "HSE06": 0.43, "DD-PBE0": 0.04, "HISS": 0.06, "HSE06, relaxed": 0.36}, "that_level_with_the_lower_forms_one_hop_away_eV": {"r²SCAN": 1.32, "HSE06": 1.09, "DD-PBE0": 0.7, "HISS": 0.76, "HSE06, relaxed": 1.03}, "stable_charge_at_the_conduction_edge,_before_any_hop": {"r²SCAN": "+2", "HSE06": "+2", "DD-PBE0": "+2", "HISS": "+2", "HSE06, relaxed": "+2"}, "those_methods_agree_on_it": true, "levels_with_every_charge_at_the_chosen_site_eV": {"(+2/+1)": {"r²SCAN": 1.31, "HSE06": 1.22, "DD-PBE0": 0.82, "HISS": 0.81, "HSE06, relaxed": 1.11}, "(+1/0)": {"r²SCAN": -0.02, "HSE06": -0.35, "DD-PBE0": -0.75, "HISS": -0.69, "HSE06, relaxed": -0.39}}, "correlation_energy_U_there,_the_second_electron's_level_less_the_first's_eV": {"r²SCAN": -1.33, "HSE06": -1.58, "DD-PBE0": -1.57, "HISS": -1.5, "HSE06, relaxed": -1.49}, "notes": ["At charge +1, in r²SCAN, the highest filled level lies over the conduction edge or within 0.6 eV of it, so in a larger cell the band may take its electrons."], "note_on_the_runs": "A run of rough relaxations has up to four, with the time of all and the steps of the longest.", "run_times": ["rough r²SCAN relaxations of a search, in our DFT code, 38 runs (154 to 155 atoms): 63 to 2,199 s each on 4 vCPUs (AMD EPYC, AMD EPYC 9755, Intel Xeon).", "relaxations with a learned potential, and not DFT, 2 runs (154 atoms): 6 s each on one shared H100.", "r²SCAN relaxation and single point, in our DFT code, 4 runs (154 to 155 atoms): 212 to 314 s each on 8 vCPUs (AMD EPYC, Intel Xeon).", "single points in HSE06, DD-PBE0, HISS, with the search for lower states, in our DFT code, 4 runs (154 to 155 atoms): 36 to 86 s each on one H100.", "HSE06 relaxation and single point, in our DFT code, 4 runs (154 to 155 atoms): 20 to 54 s each on one H100.", "the molecule O₂ in each method, in our DFT code (2 atoms): 195 s on 8 vCPUs (AMD EPYC).", "r²SCAN force constants by finite differences, in our DFT code (155 atoms): 199 s on 8 vCPUs (AMD EPYC).", "single points in r²SCAN, HSE06, DD-PBE0, HISS, with the search for lower states, in our DFT code (155 atoms): 109 s on one H100.", "single points in HSE06, with the search for lower states, in our DFT code (155 atoms): 34 s on one H100."]}